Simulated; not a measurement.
{"formula": "Pd2Hg5", "space_group": "P4/mbm", "property": "orbital make-up of the electronic states", "method": {"name": "r²SCAN, with Löwdin's projections of the states", "program": "our DFT code", "known_error": "In our tests on 61 crystals, our DFT code and VASP agreed within 0.05 eV on a centre and 1 point on a share nine times in ten, but another choice of orbitals often changes a share by 10 to 60% of itself, and typically moves a centre by 0.1 eV, or by 0.3 for an early metal's d and 0.7 for a metal's p."}, "notes": ["Our DFT code projects the states on free atoms' orbitals, made orthogonal by Löwdin's method, and our own script averages over energy, so counts and shares are approximate.", "A shell's centre is the mean energy of the middle 80% of its filled states, over all its element's atoms, and its marks are the means around their 10% and 90% points. Its count includes its share of the bonds, so a formally empty shell has one too.", "Energies are from the Fermi level, and states are counted down to −12 eV, or −17 for Hg 5d. A shell may have gaps between its marks, so its centre is a mean and needn't be a level. Weight in a distant band can pull a mark far out, and the centre too.", "Densities of states are of both spins, and are converged to about 5%, except beside narrow peaks and in dips. Those at the Fermi level are averaged over about 0.1 eV, so beside a steep edge they take in its tail.", "These states are calculated without spin–orbit coupling, which would split Hg 5d."], "caution": "Some of these results are doubtful; see the notes after them.", "structure": {"cell": {"a": 9.772, "c": 2.971}, "sites": [["Pd", "4g", 0.1801, 0.6801, 0], ["Hg", "2c", 0, 0.5, 0.5], ["Hg", "8j", 0.0641, 0.2041, 0.5]], "relaxed_in": "r²SCAN", "starting_structure": "a measured one from the Crystallography Open Database"}, "values": {"filled_shells": {"Pd 4d": {"electrons_per_atom": 9.6, "centre_eV": -2.51, "lower_mark_eV": -4.3, "upper_mark_eV": -1.4}, "Hg 5d": {"electrons_per_atom": 10.0, "centre_eV": -7.62, "lower_mark_eV": -8.6, "upper_mark_eV": -6.5}}, "states_at_the_fermi_level_per_eV_per_atom": 0.42, "mean_states_per_eV_per_atom_in_ranges_from_the_fermi_level": {"−1.5 to 0 eV": 0.4, "−0.3 to 0 eV": 0.38, "0 to 0.3 eV": 0.38, "0 to 1.5 eV": 0.31}, "shares_at_the_fermi_level_percent": {"Pd 4d": 25, "Hg 5d": 2, "the rest": 73}, "states_at_the_fermi_level_per_eV_per_atom_of_its_element": {"Pd 4d": 0.37, "Hg 5d": 0.011}}, "ground_state": {"method": "r²SCAN", "program": "our DFT code", "energy_above_hull_meV_per_atom": 55, "magnetic_order": "none"}, "notes_on_the_results": {"notes": ["Within 1.5 eV of the Fermi level the density of states, per eV and atom and averaged over about 0.1 eV, is highest (0.76) at the lower end of that range. Within 1.5 eV of the Fermi level it is lowest (0.27) at the upper end of that range.", "The rest of the states lies in shells that aren't named, such as most elements' outer s, or in no orbital, as between the atoms. At the Fermi level it is so large that the named shells are a poor description. Most metals' empty p shells aren't projected on, so their neighbours' counts and shares take in part of that weight.", "The remaining notes are on the crystal's structure and ground state.", "The crystal's relaxation moved far from the starting structure."]}, "run_times": {"this_property": ["Our DFT code, r²SCAN single point with density of states (14 atoms, 192 k-points, 1,078-point k-mesh for the density of states): 35 s on 16 vCPUs (AMD EPYC)."]}}